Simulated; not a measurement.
{"material": "amorphous SiO₂/largely crystalline HfO₂ with an oxide layer of 75% Ra and 25% Y", "family": "dipole layers between amorphous silica and largely crystalline hafnia", "design": {"dopant": "Ra", "codopant": "Y", "share": 25}, "added_cations_1e14_per_cm2": {"Ra": 5.44, "Y": 1.81}, "method": "Learned potentials made this structure. NEP89 quenched the two films, and PET-MAD relaxed them, and then, with every mass set to 25 u, melted the middle of the stack at 5000 K, held it at 3200 K for 4.5 ps, cooled it to 1400 K in 9 ps and then to 100 K, and relaxed it. r²SCAN at 500 eV (PAW, Γ point, dipole correction) then relaxed it for up to 12 steps, towards 0.12 eV/Å. Atoms tagged 0 stayed where the potentials put them, and those tagged 2 moved as one body. The undoped stacks' and crystalline oxides' values were calculated beforehand in the DFT code, with the same PAW files. A threshold shift is the vacuum step of a blank, which is the same stack with a layer of HfO₂, less this stack's.", "check_against_measurements": "This method missed its check: for six elements, differences between mean shifts were 0.32 V off, where 0.25 was allowed and predicting no change gives 0.44. That supports a large change's direction, and not its size. The other quantities are unchecked. No measured shift was compared for Ra. Measured with Y alone, in other stacks: −0.14 V for 0.1 nm of its oxide, and −0.22 V for 0.7 nm (Zheng et al., IEEE Transactions on Electron Devices, 2022).", "limits": "There is no silicon channel, gate metal or fixed charge, and the layer was put at the interface by hand. The potentials have no explicit long-range electrostatics. PET-MAD's energies favour large dipoles more than r²SCAN's do, so it probably exaggerates differences between layers. The slab's free faces can set its gap. The melt's height is fixed by an assumed volume for each oxide, which the added thickness mostly repeats.", "note": "This is one small glass. Its step scatters from glass to glass by 0.6 to 1.2 V, depending on the layer, so only the mean of many is a prediction. A state's shares are as the DFT code divides it among the atoms, and another division would give other shares.", "zero_of_the_shifts": "The blank only adds HfO₂ to HfO₂, which should shift nothing, yet its vacuum step lies 0.26 ± 0.05 V from that of the stack with no layer, for an unknown cause. So the zero of these shifts is unsure by about that much, and those from the blank were mostly more negative than the measured ones.", "threshold_shift_of_all_cells_V": {"mean": -0.952, "standard_error": 0.089, "cells": 128, "mean_from_the_stack_with_no_layer": -0.687}, "r2SCAN": {"vacuum_step_hafnia_less_silica_eV": -0.982, "slab_gap_eV": 3.897, "highest_filled_state_shares": {"O": 0.86, "Si": 0.0, "Hf": 0.02, "Y": 0.02, "Ra": 0.11}, "lowest_empty_state_shares": {"O": 0.53, "Si": 0.03, "Hf": 0.34, "Y": 0.01, "Ra": 0.09}, "threshold_shift_V": -0.479, "largest_force_left_eV_per_angstrom": 0.54, "dopants": {"Ra": {"effective_coordination_number": 5.51, "oxygen_bond_angstrom": 2.796, "share_of_its_oxygens_on_Si": 0.38, "share_of_its_oxygens_on_Hf": 0.62}, "Y": {"effective_coordination_number": 5.9, "oxygen_bond_angstrom": 2.288, "share_of_its_oxygens_on_Si": 0.0, "share_of_its_oxygens_on_Hf": 0.92}}, "Si_O_Si_bridges": 45, "oxygens_on_one_Si": 6, "O_O_bonds": 0}, "structure_from_the_learned_potentials": {"cell_angstrom": [10.5, 10.5, 30.0], "elements": "O Si O O O O O O O O O O O Si Si Si O O Si Si O O O O Si Si O Si Si O Si O Si O O O O Si O Si Si O O O Si O O O O O Si O O O O O O O Si O Si O Si O O Si Si Si Si O O O Hf O O Hf Hf O O O O O O O O O O O O Hf O O O Hf O Hf O O O O O O Hf O Hf O O Hf Hf Hf O O Hf O O O Hf Hf O O O O Hf O Hf Hf O Hf O Hf O Hf O O Hf Hf O O O Hf O O O Hf O Y Ra O Ra Ra O O Ra O Y O O O O Ra Ra", "tags": "01100111000100001100110111110001100100111000001010010110000111100011001111121122222111212221111211212221112211212222112211212122112221122211121211111111111111111", "positions_angstrom": [[9.02, 7.674, 6.127], [6.731, 7.036, 11.666], [3.611, 7.066, 10.554], [6.569, 7.898, 8.737], [5.704, 0.952, 7.778], [3.377, 9.019, 12.352], [5.974, 6.34, 15.175], [2.467, 1.895, 9.628], [7.184, 9.766, 6.189], [5.627, 4.313, 5.561], [6.888, 3.154, 7.445], [1.272, 3.717, 11.427], [9.786, 10.264, 6.086], [10.114, 6.482, 6.465], [3.222, 9.884, 6.407], [6.782, 3.162, 5.817], [0.803, 7.435, 14.698], [2.214, 0.658, 12.437], [4.653, 4.762, 6.826], [9.652, 3.538, 6.101], [5.979, 6.116, 10.561], [1.134, 6.24, 10.498], [3.261, 10.345, 7.959], [5.872, 2.39, 9.839], [6.62, 5.287, 14.066], [2.538, 6.18, 9.738], [1.884, 9.828, 10.205], [1.095, 7.155, 13.178], [9.175, 4.836, 8.723], [6.327, 1.685, 5.327], [5.993, 0.391, 6.254], [6.922, 10.352, 9.871], [1.993, 9.671, 11.803], [0.166, 2.249, 5.96], [3.303, 5.57, 6.402], [0.17, 5.825, 12.693], [5.41, 5.811, 7.792], [2.508, 6.942, 6.819], [4.788, 0.542, 11.34], [3.812, 1.258, 12.426], [7.579, 8.959, 9.433], [2.224, 7.022, 8.411], [3.272, 8.268, 6.326], [9.987, 6.098, 8.057], [8.67, 9.215, 6.617], [1.891, 0.118, 5.786], [7.744, 8.106, 10.924], [4.352, 3.371, 7.663], [6.112, 1.712, 20.0], [10.084, 5.055, 5.654], [0.534, 0.724, 6.489], [9.667, 4.564, 10.264], [1.067, 7.062, 6.107], [0.889, 8.589, 12.338], [2.722, 6.652, 12.977], [8.748, 9.251, 8.239], [8.274, 3.358, 5.245], [9.363, 3.619, 7.684], [5.638, 2.512, 8.252], [3.577, 2.788, 11.787], [6.272, 1.061, 10.781], [7.826, 4.507, 14.814], [0.346, 5.053, 11.239], [4.597, 10.316, 5.687], [0.81, 0.624, 8.118], [6.348, 6.304, 8.992], [2.594, 3.216, 10.557], [3.822, 7.502, 12.079], [2.168, 0.381, 9.008], [7.698, 5.417, 8.987], [5.389, 7.618, 12.486], [2.992, 4.593, 9.732], [2.271, 5.695, 17.52], [0.306, 6.122, 20.872], [0.697, 7.064, 17.611], [2.067, 0.898, 24.322], [2.084, 10.294, 20.613], [0.35, 3.64, 21.105], [3.816, 7.297, 24.754], [3.816, 10.104, 24.694], [7.314, 10.106, 24.702], [7.317, 2.047, 24.752], [3.816, 4.854, 24.7], [9.953, 0.998, 16.62], [8.625, 1.109, 19.255], [3.797, 7.437, 17.184], [9.056, 4.901, 22.746], [0.5, 0.926, 20.387], [9.065, 7.622, 22.938], [9.065, 0.9, 24.324], [5.564, 10.149, 22.741], [9.167, 9.128, 18.857], [2.064, 9.126, 18.975], [5.409, 10.488, 20.631], [6.722, 7.239, 17.582], [2.066, 6.148, 24.326], [2.112, 1.74, 16.665], [9.206, 3.817, 18.769], [9.055, 10.149, 22.74], [0.971, 4.64, 16.344], [7.314, 4.856, 24.708], [5.565, 4.9, 22.745], [5.567, 0.899, 24.326], [3.783, 4.732, 16.446], [3.974, 7.788, 19.249], [7.457, 3.868, 20.893], [3.816, 2.045, 24.752], [0.317, 3.485, 23.226], [5.401, 5.759, 17.129], [0.332, 7.592, 19.5], [2.064, 4.896, 22.744], [8.753, 6.614, 19.608], [3.818, 8.734, 23.223], [2.067, 2.37, 22.935], [5.566, 7.622, 22.941], [2.063, 10.145, 22.739], [7.459, 2.72, 18.901], [9.263, 4.818, 20.562], [0.314, 10.104, 24.692], [0.317, 7.297, 24.752], [3.819, 8.924, 21.069], [0.284, 8.931, 21.083], [0.317, 8.734, 23.222], [6.279, 4.249, 18.19], [7.316, 3.49, 23.229], [9.328, 10.381, 20.624], [7.318, 7.298, 24.755], [3.817, 3.485, 23.226], [3.635, 0.923, 20.245], [8.44, 0.112, 17.361], [0.318, 2.045, 24.751], [9.065, 6.151, 24.329], [5.568, 2.372, 22.94], [7.36, 9.367, 20.96], [7.258, 7.953, 19.354], [5.567, 6.15, 24.33], [9.066, 2.373, 22.938], [0.315, 4.855, 24.697], [5.757, 7.049, 20.26], [1.963, 4.812, 20.651], [2.246, 6.669, 19.644], [2.066, 7.619, 22.937], [1.912, 4.079, 18.753], [7.316, 8.739, 23.226], [7.41, 6.206, 12.876], [5.515, 4.894, 20.49], [9.247, 6.372, 15.995], [5.502, 9.359, 18.942], [1.468, 9.763, 16.157], [4.129, 2.191, 17.962], [4.311, 1.314, 13.941], [4.216, 5.682, 18.842], [2.843, 3.923, 14.242], [7.217, 1.416, 11.977], [0.471, 2.85, 17.494], [7.046, 1.573, 17.227], [5.483, 4.276, 13.596], [7.944, 9.369, 15.949], [3.711, 3.874, 21.089], [6.978, 2.106, 14.295], [5.619, 8.898, 15.293]]}, "structure_after_r2SCAN": {"cell_angstrom": [10.5, 10.5, 30.0], "elements": "O Si O O O O O O O O O O O Si Si Si O O Si Si O O O O Si Si O Si Si O Si O Si O O O O Si O Si Si O O O Si O O O O O Si O O O O O O O Si O Si O Si O O Si Si Si Si O O O Hf O O Hf Hf O O O O O O O O O O O O Hf O O O Hf O Hf O O O O O O Hf O Hf O O Hf Hf Hf O O Hf O O O Hf Hf O O O O Hf O Hf Hf O Hf O Hf O Hf O O Hf Hf O O O Hf O O O Hf O Y Ra O Ra Ra O O Ra O Y O O O O Ra Ra", "tags": "01100111000100001100110111110001100100111000001010010110000111100011001111121122222111212221111211212221112211212222112211212122112221122211121211111111111111111", "positions_angstrom": [[9.02, 7.674, 6.127], [6.806, 7.057, 11.618], [3.67, 7.061, 10.502], [6.569, 7.898, 8.737], [5.704, 0.952, 7.778], [3.454, 9.037, 12.252], [6.722, 7.031, 15.099], [2.473, 1.893, 9.649], [7.184, 9.766, 6.189], [5.627, 4.313, 5.561], [6.888, 3.154, 7.445], [1.244, 3.716, 11.412], [9.786, 10.264, 6.086], [10.114, 6.482, 6.465], [3.222, 9.884, 6.407], [6.782, 3.162, 5.817], [1.056, 7.615, 14.69], [2.206, 0.645, 12.408], [4.653, 4.762, 6.826], [9.652, 3.538, 6.101], [6.018, 6.106, 10.557], [1.151, 6.242, 10.456], [3.261, 10.345, 7.959], [5.885, 2.377, 9.834], [7.175, 5.704, 14.22], [2.564, 6.173, 9.736], [1.891, 9.818, 10.172], [1.212, 7.184, 13.196], [9.175, 4.836, 8.723], [6.327, 1.685, 5.327], [5.993, 0.391, 6.254], [6.885, 10.368, 9.848], [2.031, 9.653, 11.772], [0.166, 2.249, 5.96], [3.303, 5.57, 6.402], [0.278, 5.869, 12.703], [5.41, 5.811, 7.792], [2.508, 6.942, 6.819], [4.757, 0.59, 11.35], [3.778, 1.29, 12.451], [7.567, 8.985, 9.419], [2.224, 7.022, 8.411], [3.272, 8.268, 6.326], [9.987, 6.098, 8.057], [8.67, 9.215, 6.617], [1.891, 0.118, 5.786], [7.782, 8.164, 10.87], [4.352, 3.371, 7.663], [6.934, 2.905, 19.892], [10.084, 5.055, 5.654], [0.534, 0.724, 6.489], [9.673, 4.598, 10.272], [1.067, 7.062, 6.107], [0.958, 8.536, 12.24], [2.825, 6.644, 12.918], [8.748, 9.251, 8.239], [8.274, 3.358, 5.245], [9.363, 3.619, 7.684], [5.638, 2.512, 8.252], [3.567, 2.832, 11.845], [6.25, 1.054, 10.806], [8.518, 5.098, 14.839], [0.372, 5.096, 11.259], [4.597, 10.316, 5.687], [0.81, 0.624, 8.118], [6.348, 6.304, 8.992], [2.584, 3.219, 10.595], [3.898, 7.516, 12.03], [2.168, 0.381, 9.008], [7.698, 5.417, 8.987], [5.47, 7.642, 12.422], [3.014, 4.582, 9.748], [2.745, 6.426, 17.324], [1.063, 7.325, 20.819], [1.452, 8.001, 17.618], [2.865, 2.21, 24.228], [2.903, 11.485, 20.468], [1.12, 4.872, 21.045], [4.614, 8.609, 24.659], [4.614, 11.416, 24.6], [8.113, 11.418, 24.608], [8.116, 3.359, 24.658], [4.615, 6.167, 24.605], [10.696, 1.876, 16.548], [9.49, 2.402, 19.117], [4.827, 8.792, 17.049], [9.855, 6.213, 22.652], [1.354, 2.085, 19.957], [9.864, 8.934, 22.844], [9.864, 2.212, 24.23], [6.363, 11.461, 22.646], [9.836, 10.338, 18.74], [2.849, 10.237, 18.873], [6.206, 11.683, 20.515], [7.572, 8.307, 17.457], [2.865, 7.461, 24.232], [2.883, 2.519, 16.914], [9.986, 5.054, 18.693], [9.854, 11.462, 22.646], [1.569, 5.202, 16.42], [8.113, 6.169, 24.613], [6.364, 6.213, 22.651], [6.366, 2.212, 24.232], [4.37, 5.939, 16.274], [4.682, 8.962, 19.092], [8.229, 5.114, 20.849], [4.614, 3.357, 24.658], [1.115, 4.798, 23.132], [5.995, 7.018, 17.012], [1.162, 8.751, 19.436], [2.862, 6.209, 22.65], [9.52, 7.836, 19.569], [4.616, 10.047, 23.129], [2.865, 3.682, 22.84], [6.365, 8.934, 22.846], [2.862, 11.458, 22.645], [8.224, 3.983, 18.798], [10.026, 6.054, 20.482], [1.112, 11.416, 24.598], [1.116, 8.609, 24.658], [4.626, 10.191, 20.97], [1.062, 10.213, 20.971], [1.115, 10.046, 23.128], [6.998, 5.515, 18.171], [8.115, 4.802, 23.135], [10.049, 11.558, 20.442], [8.116, 8.61, 24.66], [4.615, 4.798, 23.132], [4.433, 2.125, 20.116], [9.033, 1.257, 17.224], [1.116, 3.358, 24.657], [9.863, 7.463, 24.235], [6.367, 3.684, 22.846], [8.183, 10.593, 20.894], [7.988, 9.127, 19.178], [6.366, 7.462, 24.236], [9.865, 3.686, 22.844], [1.114, 6.167, 24.603], [6.472, 8.264, 20.114], [2.773, 6.043, 20.574], [3.058, 7.95, 19.841], [2.865, 8.932, 22.842], [2.666, 5.08, 18.798], [8.114, 10.051, 23.132], [7.661, 6.331, 12.728], [6.272, 6.125, 20.347], [9.693, 6.821, 16.386], [6.393, 10.591, 18.85], [2.351, 10.648, 16.12], [4.992, 3.41, 17.861], [4.275, 1.294, 13.959], [4.845, 6.864, 18.734], [3.397, 4.17, 14.455], [7.2, 1.34, 12.021], [1.212, 3.405, 17.942], [7.889, 2.936, 17.108], [6.028, 4.582, 14.056], [8.208, 10.931, 15.685], [4.512, 5.122, 21.044], [8.072, 2.658, 14.059], [6.292, 9.717, 14.444]]}, "run_times": ["melt and quench of 2 cells with the learned potential PET-MAD, 64 runs (161 atoms): 4,298 to 8,013 s each on 4 vCPUs (AMD EPYC).", "r²SCAN relaxation, 128 runs (161 atoms): 317 to 2,439 s each on 16 vCPUs (AMD EPYC, Intel Xeon).", "HSE06 single point, 4 runs (161 atoms): 705 to 939 s each on 16 vCPUs (AMD EPYC, Intel Xeon)."]}